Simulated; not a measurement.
{"step": "HCN* → CH* + N*", "face": "Mo₃Si(110)", "about": "Part of a network of reactions for the thermal atomic layer deposition of Mo3Si on itself. The slab was cut from the crystal at rev-vdW-DF2's lattice (a = 4.891 Å), and is 6.7 Å thick, with its lowest 44% of atoms held and Si outermost. In rev-vdW-DF2 it had the lowest surface energy of 15 endings of 5 low-index faces that aren't polar, each in its smallest cell, at chemical potentials midway between those of the film's equilibria with its two neighbouring solids. In rev-vdW-DF2's tests of this slab with Cl, CO and an adatom, a finer k-mesh than the energies' moved an energy of adsorption by up to 0.008 eV (0.5%), a wider cell (where the site was the same) by 0.005 eV (0.3%), and more held layers by 0.05 eV (3.1%), where the percentages are of those energies' mean size.", "method": "Plane-wave PAW DFT in our DFT code. rev-vdW-DF2 made the structures and vibrations, from starts that learned potentials proposed, and r²SCAN+rVV10, optB88-vdW and RPBE are single points on those structures. optB88-vdW is close kin to rev-vdW-DF2, so their agreement shows little, and RPBE has no dispersion, so it binds large fragments too weakly. A star marks what is adsorbed. Each fragment is alone in its cell on a clean face, where a film that grows is crowded and rough. Energies are electronic, with no zero-point energy unless they say so. The slab is Mo48Si24, with its lowest 32 atoms held, in a cell of 1.35 nm² by 22.5 Å, with a dipole correction. Its k-mesh is 2×2 shifted for structures and 3×3 shifted for energies, which are extrapolated from a Gaussian smearing of 0.2 eV. Each energy had a search for lower electronic states. rev-vdW-DF2's also tested for a magnet, and the other methods have spin only where it found one. Wavenumbers are with the slab held still, so by the reduced mass the stretch of a bond to one of its atoms is too low, by up to about half where that atom is much the lighter. Reactants and products are each at their lowest found, and apart, from runs that aren't among those timed here. Free molecules and solids were relaxed in rev-vdW-DF2 too, in cells and meshes of their own, and each method has one cutoff for them and the slab. Atoms count as bonded within 1.22 times the sum of their covalent radii plus 0.1 Å, and hollows of different stacking aren't told apart.", "search": "The learned potential PET-MAD began 18 scans and 40 guesses with the bonds half made, and refined the lowest, which it also tried at 24 other places. Another learned potential climbed from 32 copies of the lowest tops. DFT tried 3 of the lowest paths, and a lower one may exist. Moves between sites and conformers are taken to be faster than the step. One calculator jumped between all these structures, which is the likely cause of any warning on its trajectory's energy.", "known_errors": ["Against 15 barriers of small molecules on Ru, Rh, Ir and NiAl, derived from measurements (three are those of functionals that match molecular beams, one of them RPBE), the mean absolute error was 0.41 eV (46% of the mean size) in rev-vdW-DF2, 0.50 (55%) in r²SCAN+rVV10, 0.35 (39%) in optB88-vdW and 0.16 (18%) in RPBE. On average rev-vdW-DF2 put the 7 from the gas 0.56 eV (77%) too low, the 5 splittings on the surface 0.29 eV (31%) too low and the 3 recombinations 0.28 eV (22%) too high. In rev-vdW-DF2, 29 differences between them of over 0.2 eV (0.87 on average) were 58% off, and 86% had the right sign. So rev-vdW-DF2 missed our pass mark (0.2 eV and 25%, with differences under 50% off and 85% right in sign). RPBE met it. Trends between faces are barely tested. No measured case had a halogen, a precursor or a large ligand, or was on Mo or a silicide.", "A random 162 steps were searched again on PET-MAD alone, about three times as hard and from another seed. In rev-vdW-DF2 its top was over 0.1 eV lower (about 14% of a typical barrier) in 24, and that much higher in 11. Only 10 of the lower ones were converged saddles that lead to the products, and those were at most 0.5 eV lower.", "As a test of the program alone, VASP made r²SCAN+rVV10 single points on the same structures for 1099 steps of smaller fragments without spin. Its barriers differed from our DFT code's by a mean 0.004 eV (0.6% of their mean size), and by at most 0.03."], "outcome": "The top is a saddle that was converged on DFT's forces, with a negative curvature along its mode. DFT relaxations from its two sides gave the structures before and after it. Those could stop at 0.05 eV/Å, so either may be a shelf and no true minimum.", "top_above_the_reactants_eV": {"rev-vdW-DF2": 0.89, "r²SCAN+rVV10": 0.96, "optB88-vdW": 0.86, "RPBE": 0.92, "range": "0.10 eV, 11% of their mean size (0.10 eV without RPBE)"}, "top_above_the_free_molecule_eV": {"rev-vdW-DF2": -0.66, "r²SCAN+rVV10": -0.63, "optB88-vdW": -0.58, "RPBE": 0.25, "range": "0.91 eV, 172% of their mean size (0.08 eV without RPBE)", "signs": "differ, but only by RPBE's"}, "reaction_energy_eV": {"rev-vdW-DF2": 0.1, "r²SCAN+rVV10": 0.15, "optB88-vdW": 0.05, "RPBE": -0.01, "range": "0.16 eV, of values near zero (0.10 eV without RPBE)", "signs": "too near zero to tell"}, "rates": {"about": "By transition-state theory, at kT/h over the highest in free energy of the top and the two sides, with no tunnelling, diffusion or count of equivalent paths. Where two fragments meet, a constant is per site, and is to be multiplied by both coverages. The adsorbate's atoms vibrate harmonically on a rigid slab, with imaginary modes and those under 50 cm⁻¹ raised to that, which understates the entropy of what is loosely bound.", "°C": [200, 300, 400], "forward": {"rev-vdW-DF2_zero_point_change_to_the_top_eV": -0.07, "rev-vdW-DF2_prefactor_over_the_top_at_300_°C_per_s": "9.7e+12", "log10_rate_constant_per_s": {"rev-vdW-DF2": [4.2, 5.8, 6.9], "r²SCAN+rVV10": [3.4, 5.1, 6.4], "optB88-vdW": [4.5, 6.0, 7.1], "RPBE": [3.9, 5.5, 6.7], "range": [1.1, 0.9, 0.7], "range_without_RPBE": [1.1, 0.9, 0.7]}}, "backward": {"rev-vdW-DF2_zero_point_change_to_the_top_eV": 0.0, "rev-vdW-DF2_prefactor_over_the_top_at_300_°C_per_s": "4.5e+12", "log10_rate_constant_per_s": {"rev-vdW-DF2": [4.2, 5.7, 6.7], "r²SCAN+rVV10": [4.0, 5.6, 6.6], "optB88-vdW": [4.0, 5.5, 6.6], "RPBE": [2.7, 4.5, 5.7], "range": [1.5, 1.2, 1.0], "range_without_RPBE": [0.2, 0.2, 0.1]}}, "from_the_gas": {"about": "Of an ideal gas that is trapped at every collision, and then either leaves or takes this step, on 15 sites a nm².", "collisions_per_site_and_s_at_10_Pa": [16000.0, 14000.0, 13000.0], "log10_chance_per_collision": {"rev-vdW-DF2": [0.0, 0.0, -0.1], "r²SCAN+rVV10": [0.0, 0.0, -0.1], "optB88-vdW": [0.0, 0.0, -0.2], "RPBE": [-6.9, -6.4, -6.0], "range": [6.9, 6.4, 5.9], "range_without_RPBE": [0.0, 0.0, 0.1]}}}, "in_rev-vdW-DF2": {"apart": {"HCN*": "C to 1 Mo and 1 Si; N to 2 Mo and 1 Si", "CH*": "C to 2 Mo and 1 Si", "N*": "N to 2 Mo and 1 Si"}, "along_the_path": {"before": {"eV_against_the_top_on_the_structures_mesh": -0.87, "parting_C1–N3_Å": 1.4, "bonded": "C to 1 Mo and 1 Si; N to 2 Mo and 1 Si"}, "top": {"eV_against_the_top_on_the_structures_mesh": 0.0, "parting_C1–N3_Å": 1.98, "bonded": "C to 2 Mo and 1 Si; N to 2 Mo and 1 Si"}, "after": {"eV_against_the_top_on_the_structures_mesh": -0.39, "parting_C1–N3_Å": 2.56, "bonded": "C to 2 Mo and 1 Si; N to 2 Mo and 1 Si"}}, "at_the_top": {"bonds_to_the_slab_Å": {"C1–Si(s)": [1.81], "C1–Mo(s)": [2.23, 2.28], "N3–Si(s)": [1.76], "N3–Mo(s)": [2.05, 2.16]}, "own_bonds_Å": {"C1–H2": 1.09}, "bader_charge_e": -2.46, "bader_charges_e": {"C1": -1.12, "H2": 0.1, "N3": -1.44}, "work_function_eV": {"clean": 4.7, "with_it": 4.69}, "d_band_centre_of_the_bonded_atoms_when_clean_eV": -0.32, "largest_move_of_a_slab_atom_Å": 0.25, "wavenumbers_cm-1": "489i 321 409 424 604 641 644 894 3052", "structure_Å": "C1 0.00 0.00 0.61; H2 0.55 -0.25 1.52; N3 0.99 1.71 0.47; Mo(s) 0.49 0.78 -1.42; Mo(s) 0.06 -1.95 -0.58; Si(s) -1.76 0.07 0.16; Mo(s) 0.82 3.48 -0.54; Si(s) 2.70 1.52 0.10"}}, "notes": ["No barrier was sought between the gas and its adsorbed state."], "run_times": ["a search for a fragment's poses with the learned potential PET-MAD (75 atoms): 128 s on 16 vCPUs (Intel Xeon).", "a search for a step's saddles with the learned potential PET-MAD (75 atoms): 365 s on 16 vCPUs (Intel Xeon).", "rev-vdW-DF2 search for a saddle and its ends in our DFT code, with the learned potential PET-MAD choosing the steps, 2 runs (75 atoms): 553 to 1,231 s each on 16 vCPUs (AMD EPYC, Intel Xeon).", "rev-vdW-DF2 relaxation of a slab in our DFT code (72 atoms): 31 s on 16 vCPUs (AMD EPYC).", "rev-vdW-DF2 single point on a slab in our DFT code, with a search for lower electronic states, 3 runs (72 to 75 atoms): 19 to 308 s each on 16 vCPUs (AMD EPYC).", "r²SCAN+rVV10 single point on a slab in our DFT code, with a search for lower electronic states, 2 runs (72 to 75 atoms): 95 to 342 s each on 16 vCPUs (AMD EPYC, Intel Xeon).", "optB88-vdW single point on a slab in our DFT code, with a search for lower electronic states, 2 runs (72 to 75 atoms): 30 to 41 s each on 16 vCPUs (AMD EPYC).", "RPBE single point on a slab in our DFT code, with a search for lower electronic states, 2 runs (72 to 75 atoms): 39 to 117 s each on 16 vCPUs (AMD EPYC, Intel Xeon).", "searches for saddles and their ends with a learned potential, and not DFT (75 atoms): 14 s on one shared H100.", "rev-vdW-DF2 force constants of an adsorbate by finite differences in our DFT code (75 atoms): 232 s on 16 vCPUs (AMD EPYC)."]}